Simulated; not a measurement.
{"formula": "Na2PdF4", "space_group": "P2_1/c", "property": "relaxed structure and formation energy", "method": {"name": "r²SCAN", "program": "dft", "known_error": "On oxides and halides in our tests, it missed measured formation enthalpies by 0.07 eV per atom and volumes by 1% on average. Its competing phases and elements may have used any of our builds. Put on one zero, their energies agreed within 0.13 meV per atom in nine of ten, but about one magnetic run in fifty ended in another state."}, "notes": ["A learned potential took the relaxation's first steps, and DFT finished it. No distortion of lower symmetry was looked for, except any that an order of spins or orbitals brings, so the crystal may be unstable against one.", "The hull is built from a list of measured and predicted phases of these elements, in the same method. Most of those were relaxed by a learned potential and then loosely by DFT, which in a few left the potential's cell as it was.", "In our tests the cohesive energies of 22 transition metals missed by 0.4 eV per atom on average, and a compound carries its elements' errors in proportion.", "A label such as F1 counts that element's sites, in the structure's order.", "The formation energy is relative to bcc Na, fcc Pd (ferromagnetic in r²SCAN, unlike the real metal; the moments lower that metal by about 10 meV per Pd atom) and F₂ molecules.", "In our tests on compounds of Rh, Ir, Pd, Pt or Au with oxygen or a halogen, the gap in r²SCAN was typically 30 to 50% narrower than HSE06's, which may itself be too wide."], "caution": "Some of these results are doubtful; see the notes after them.", "values": {"formation_energy_eV_per_atom": -2.338, "energy_above_hull_meV_per_atom": 0, "cohesive_energy_eV_per_atom": 3.73, "band_gap_eV": 1.75, "gap_is_direct": false, "least_direct_gap_eV": 1.79, "density_g_per_cm3": 4.04, "volume_Å3_per_atom": 13.41, "magnetic_order": "none", "dimensions_of_bonding": 3, "is_polar": false, "nearest_neighbours_Å": {"Pd–F": 1.98, "Na–F": 2.24}, "neighbours": {"Na": "6 F at 2.24 to 2.41 Å [NaF₆ octahedron, angles 72 to 111°; 1 more F at 3.09 Å]", "Pd": "4 F at 1.98 Å [PdF₄ square]", "F1": "1 Pd at 1.98 Å and 3 Na (1 at 2.26, 1 at 2.31 and 1 at 2.41 Å)", "F2": "1 Pd at 1.98 Å and 3 Na (1 at 2.24, 1 at 2.28 and 1 at 2.31 Å)"}, "shortest_distances_of_other_pairs_Å": {"Na–Pd": 3.14, "Na–Na": 3.3, "Pd–Pd": 3.4}, "lowest_mixture_of_other_formulas": [{"formula": "Na3PdF6", "space_group": "P2_1/c", "share_of_atoms": 0.952, "formation_energy_eV_per_atom": -2.418, "structure_is_by_analogy": true}, {"formula": "Pd", "share_of_atoms": 0.048}], "energy_above_that_mixture_meV_per_atom": -34}, "structure": {"cell": {"a": 3.396, "b": 5.581, "c": 9.929, "beta": 93.99}, "sites": [["Na", "4e", 0.2795, 0.0437, 0.3488], ["Pd", "2a", 0, 0, 0], ["F", "4e", 0.2153, 0.1942, 0.5738], ["F", "4e", 0.2166, 0.6796, 0.661]], "relaxed_in": "r²SCAN", "before_relaxation": {"source": "a calculated one from the Materials Project", "space_group": "P2_1/c", "cell": {"a": 3.37, "b": 5.566, "c": 9.904, "beta": 93.89}, "sites": [["Na", "4e", 0.2815, 0.0449, 0.3487], ["Pd", "2a", 0, 0, 0], ["F", "4e", 0.2142, 0.1922, 0.574], ["F", "4e", 0.2163, 0.6792, 0.6621]]}}, "notes_on_the_results": {"notes": ["One compound that might be among its lowest competing phases, Na₁₇Pd₁₅F₄₈ (from the Materials Project, space group P1, with 160 atoms in its primitive cell), went uncalculated, so the energy above the hull may be too low.", "Through its 6 F, Na shares edges with 4 Na and 1 Pd, and corners with 4 Na (Na–F–Na 112 to 116°) and 4 Pd. Through its 4 F, Pd shares edges with 2 Na, and corners with 8 Na.", "Another structure of this formula, one built by analogy with a form of K₂PdF₄, in space group C2/m, lies 5 meV per atom above the crystal, which counts as a tie, and its volume is about 5% larger.", "The relaxed crystal is itself among the listed phases, one from the Materials Project, and the Materials Project or the COD lists a sample in its space group.", "No moments survive from a start with parallel spins.", "The band gap is indirect, from the zone-boundary point k = (0.5, 0, 0) to the zone-boundary point k = (0, 0.5, 0). The least direct gap lies at a point near k = (0.5, 0.43, 0). Here k is in the reciprocal axes of the conventional cell."]}, "run_times": {"relaxation_and_ground_state": ["r²SCAN single point, 2 runs (14 atoms): 15 s (48 k-points, spin-polarised) and 17 s (210 k-points) on 4 vCPUs (AMD EPYC).", "r²SCAN relaxation (14 atoms, 48 k-points, 5 steps): 13 s on 4 vCPUs (AMD EPYC).", "r²SCAN single point with band energies (14 atoms, 48 k-points, bands at 122 k-points): 9 s on 16 vCPUs (AMD EPYC).", "r²SCAN single point with band energies, 2 runs (14 atoms, 48 k-points): 12 s (bands at 24 k-points) and 19 s (bands at 51 k-points) on 4 vCPUs (AMD EPYC).", "Together these used 7.5 vCPU-minutes."]}}